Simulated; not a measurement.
{"formula": "Ta2WSi6", "space_group": "C222", "property": "optical response and colour of a metal", "method": {"name": "r²SCAN", "program": "dft", "known_error": "In our tests on 21 metals, its reflectance near 633 nm missed the measured one by 4 percentage points in the median, but by 19 to 28 in copper, TiN and AuAl₂, and in an earlier test by 38 in VN."}, "notes": ["The spectrum is that of independent particles, without local fields or spin–orbit coupling. The free electrons' damping isn't calculated, but taken as 0.1 eV. The transitions between bands are smeared by 0.1 eV, and their lifetimes, which would smooth peaks and dips, are left out.", "A reflectance is a flat surface's at normal incidence, and the colour is that of its mirror reflection in daylight. They and ε are means over polarisations. The film is free-standing and has that mean ε, and the sunlight is AM1.5G. The sphere is far smaller than the wavelength, and a value for a range is a mean over photon energy.", "The lowest plasmon is taken as the first energy at which ε₁ rises through zero with an ε₂ under 2, or under 5 if that zero is sharp. The strongest peak of energy loss can lie far higher. Over 8 eV ε₁ often grazes zero, so the plasmon can be many eV wide, and another zero could have counted. Its energy hasn't been tested against measurement."], "values": {"unscreened_plasma_energy_of_free_electrons_eV": 2.89, "least_unscreened_plasma_energy_over_polarisations_eV": 2.25, "polarisation_of_plasmon_and_onset": "along c", "lowest_plasmon_eV": 21.42, "interband_onset_eV": null, "reflectance_percent": {"450 nm": 53, "550 nm": 51, "633 nm": 51, "650 nm": 50}, "permittivity_at_633_nm": {"ε1": 23, "ε2": 19}, "interband_ε2": {"0.5 eV": 41, "0.75 eV": 28, "1 eV": 14, "1.25 eV": 9.0, "1.5 eV": 12, "2 eV": 19, "3 eV": 23, "5 eV": 22}, "colour_CIELAB": {"L*": 77, "a*": 0, "b*": -2, "C*": 2}, "sunlight_absorbed_by_an_opaque_piece_percent": 51, "daylight_through_a_10_nm_film_percent": 17, "width_of_hyperbolic_range_eV": 0.0, "absorption_of_a_small_sphere_in_water_um2_per_um3": {"400 to 700 nm": 6.3, "700 to 1350 nm": 3.1}, "mean_interband_ε2_from_800_to_2500_nm": 19}, "structure": {"cell": {"a": 4.706, "b": 8.234, "c": 6.522}, "sites": [["Ta", "4k", 0.25, 0.25, 0.6657], ["W", "2a", 0, 0, 0], ["Si", "4g", 0, 0.3399, 0], ["Si", "8l", 0.2398, 0.4217, 0.3317]], "relaxed_in": "r²SCAN", "starting_structure": "a calculated one, made by putting other elements into a structure from the Materials Project or the Crystallography Open Database and relaxing it with the learned potential PET-OMat"}, "ground_state": {"method": "r²SCAN", "program": "dft", "energy_above_hull_meV_per_atom": 30, "magnetic_order": "none"}, "notes_on_the_results": {"notes": ["The free electrons' plasma energy is 2.89 eV (2.8 along a, 2.3 along b and 3.4 along c). The plasmon is given for light polarised along c, where the crystal conducts best. That polarisation's ε₁ first rises through zero at 0.91 eV, but with an ε₂ of 13 that is too damped to count as a plasmon. The lowest zero that is sharp, or has little loss, is the plasmon at 21.42 eV.", "Up to 8 eV, the mean ε₂ of the transitions between bands has local peaks of 42 at 0.5 eV and 26 at 2.7 eV. For light polarised along c, the ε₂ of the transitions between bands is already over 1 at 0.3 eV, the lowest energy that is looked at, so no onset is given. A clear window, in which it stays under 1 just above the plasmon, is looked for only where the plasmon lies under 5 eV.", "At 633 nm, depending on the polarisation, it reflects 49% along a, 51% along b and 52% along c, a contrast of 3 points.", "Between 0.5 and 5 eV, a small sphere of it in water absorbs with its most prominent peak at 0.93 eV, where its cross-section for each volume is 4.9 μm² per μm³ and ε is 1.5 + 12i for the polarisation that absorbs most. By 5 eV that cross-section has risen further, to 23. The sphere's plasmon needs ε₁ near −3.5 and a small ε₂.", "From 0.3 eV, the lowest energy that is looked at, to 0.90 eV, ε₁ is negative for one polarisation and positive for another, and that is the widest of several such stretches. But to count as hyperbolic it has to be larger in size than ε₂ in both, and no such range is 0.05 eV wide. Within that stretch it comes nearest at 0.39 eV, where ε is 12 + 59i along a, 20 + 35i along b and −24 + 42i along c."]}, "run_times": {"this_property": ["r²SCAN single point with independent-particle optics (9 atoms, 480 k-points, 240-point k-mesh for the optics, 88 bands, k·p interpolation between the k-points): 85 s on 4 vCPUs (AMD EPYC)."]}}